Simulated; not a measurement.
{"formula": "VRu2Rh8", "space_group": "C2/m", "property": "optical response and colour of a metal", "method": {"name": "r²SCAN", "program": "dft", "known_error": "In our tests on 21 metals, its reflectance near 633 nm missed the measured one by 4 percentage points in the median, but by 19 to 28 in copper, TiN and AuAl₂, and in an earlier test by 38 in VN."}, "notes": ["The spectrum is that of independent particles, without local fields or spin–orbit coupling. The free electrons' damping isn't calculated, but taken as 0.1 eV. The transitions between bands are smeared by 0.1 eV, and their lifetimes, which would smooth peaks and dips, are left out.", "A reflectance is a flat surface's at normal incidence, and the colour is that of its mirror reflection in daylight. They and ε are means over polarisations. The film is free-standing and has that mean ε, and the sunlight is AM1.5G. The sphere is far smaller than the wavelength, and a value for a range is a mean over photon energy.", "The lowest plasmon is taken as the first energy at which ε₁ rises through zero with an ε₂ under 2, or under 5 if that zero is sharp. The strongest peak of energy loss can lie far higher. Over 8 eV ε₁ often grazes zero, so the plasmon can be many eV wide, and another zero could have counted. Its energy hasn't been tested against measurement."], "structure": {"cell": {"a": 13.674, "b": 3.79, "c": 5.98, "beta": 105.11}, "sites": [["V", "2a", 0, 0, 0], ["Ru", "4i", 0.2743, 0, 0.3691], ["Rh", "4i", 0.093, 0, 0.448], ["Rh", "4i", 0.1809, 0, 0.9159], ["Rh", "4i", 0.3653, 0, 0.8169], ["Rh", "4i", 0.454, 0, 0.2676]], "relaxed_in": "r²SCAN", "starting_structure": "a calculated one from the Alexandria database"}, "values": {"unscreened_plasma_energy_of_free_electrons_eV": 4.53, "least_unscreened_plasma_energy_over_polarisations_eV": 4.22, "polarisation_of_plasmon_and_onset": "in the direction in which the crystal conducts best", "lowest_plasmon_eV": 9.39, "interband_onset_eV": null, "reflectance_percent": {"450 nm": 78, "550 nm": 79, "633 nm": 79, "650 nm": 79}, "permittivity_at_633_nm": {"ε1": -33, "ε2": 44}, "interband_ε2": {"0.5 eV": 285, "0.75 eV": 167, "1 eV": 100, "1.25 eV": 76, "1.5 eV": 65, "2 eV": 42, "3 eV": 19, "5 eV": 4.5}, "plasmonic_quality_−ε1/ε2_at_633_nm": 0.75, "colour_CIELAB": {"L*": 91, "a*": 0, "b*": 1, "C*": 1}, "sunlight_absorbed_by_an_opaque_piece_percent": 20, "daylight_through_a_10_nm_film_percent": 8, "width_of_hyperbolic_range_eV": 0.0, "absorption_of_a_small_sphere_in_water_um2_per_um3": {"400 to 700 nm": 5.7, "700 to 1350 nm": 1.6}, "mean_interband_ε2_from_800_to_2500_nm": 125}, "ground_state": {"method": "r²SCAN", "program": "dft", "energy_above_hull_meV_per_atom": 41, "magnetic_order": "none"}, "notes_on_the_results": {"notes": ["The free electrons' plasma energy is 4.53 eV (4.9 along b, 4.5 at 25° from a and 4.2 at 40° from c). The plasmon is given for light polarised in the direction in which the crystal conducts best. With the transitions between bands, the lowest plasmon lies at 9.39 eV, where that polarisation's ε₁ rises through zero and ε₂, with the free electrons' part, is 1.1.", "For light polarised in the direction in which the crystal conducts best, the ε₂ of the transitions between bands is already over 1 at 0.3 eV, the lowest energy that is looked at, so no onset is given. A clear window, in which it stays under 1 just above the plasmon, is looked for only where the plasmon lies under 5 eV.", "The absorption of a small sphere of it in water has no strong, clear peak between 0.5 and 5 eV, but rises to 65 μm² per μm³ by 5 eV. The sphere's plasmon needs ε₁ near −3.5 and a small ε₂."]}, "run_times": {"this_property": ["r²SCAN single point with independent-particle optics (11 atoms, 432 k-points, 194 bands, k·p interpolation between the k-points): 79 s on 16 vCPUs (AMD EPYC)."]}}